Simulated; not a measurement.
{"film": "amorphous In–Ga–Zn oxide (In:Ga:Zn = 1:1:2)", "defect": "two added H, from a split H₂", "method": "Plane-wave PAW DFT in VASP 6.6.1, with the potentials In_d, Ga_d_GW, Zn, O and H, at 450 eV, in a periodic amorphous cell of about 72 metal atoms, made self-consistent at the one k-point (¼, ¼, ¼). Each run begins with a rough one in PBEsol, which in a charged cell gives a BRMIX warning, as it starts from neutral atoms. Every run is a single point at a structure that r²SCAN relaxed in our DFT code, in a cell that a learned potential had quenched. A defect's structure is a minimum from a search about one site. It needn't be the lowest there, nor its charge the stable one. The cell has one defect for about 100 O, and a uniform background cancels any charge. Its O are matched to the perfect film's by the least movement, which also names any vacant site, and a distance from the defect is from the nearest of that site and its H. r²SCAN and LAK are meta-GGAs, and HSE06 is a screened hybrid. A shift is a core electron's binding energy, as XPS sees it, less its element's mean in the perfect cell. An initial-state shift has no hole, and is that of the depth of r²SCAN's 1s level, for the metals too. A shift with the hole comes from the cost in total energy of taking an electron from one atom's O 1s, In 3d, Ga 2p or Zn 2p shell and out of the cell, while the valence electrons relax, without spin, and the atoms and the other core electrons are held. That cost less the 1s level's depth is set against its mean over eight O, or two atoms of that metal, drawn at random from the perfect cell, and the difference is added to the initial-state shift. A defect's cell is aligned with the perfect one on the levels of the half of the atoms that lie furthest from the defect. The atoms described are any hydroxyl's O, the nearest metal to any H on metal and, where electrons are trapped, the nearby metal or pair of metals whose spheres gain most s electrons in r²SCAN. Beside an H, those must also match the metals that hold the electrons in our DFT code. If that leaves no O or no metal, the most changed one is added, which is that within 4 Å whose 1s level the defect moves most, up or down. In, Ga and Zn count as bonded to O within 2.65, 2.35 and 2.5 Å, and to H within 2.45, 2.2 and 2.25, and H to O within 1.3.", "film's_making": "The film is modelled by 8 cubic, periodic and stoichiometric cells of 162 atoms, with no surface and no hydrogen of their own. A learned potential cooled each from a melt, at 30 K/ps from 1,900 to 700 K, at no pressure. Most compositions were cooled more slowly, but those like this one then tend to crystallise. r²SCAN relaxed the cells to zero pressure, though a cube keeps a shear stress of about 1 GPa, and aged them: it put a vacancy (neutral, and +2) or a proton at each O, or a hydride beside each metal atom, relaxed, undid that and relaxed again, and kept any form that was over 0.04 eV lower with no O–O or metal–metal bond. A wider search can still find lower ones. A sputtered or ALD film isn't made so, and its structure may differ.", "known_errors": "An initial-state shift can have the wrong sign beside a defect: in our first 450 or so defects, r²SCAN's hole added 0.4 to 1.0 eV at a hydroxyl, and took 0.3 to 1.0 eV from a metal with trapped electrons, 0.2 ± 0.1 from a hydride's metal and 0.1 ± 0.2 from an O beside a vacancy. Beside a charged defect that was alone, with no free carriers, the shifts would be roughly 0.2 eV higher for each positive charge and lower for each negative one, which can be 100% of them, and that isn't added. The few drawn atoms leave the zero of the shifts with a hole unsure by about 0.04 eV, or 8% of a shift of 0.5 eV. In five defects' cells, a cutoff of 600 eV or four k-points moved r²SCAN's shifts by at most 0.01 eV, or 2% of their mean size. Between gases, such shifts were within about 5% of those of PySCF with all electrons, though each metal had only two or three gases. No larger cell was tried, and no second code has repeated a film.", "lab_check": "Against hydroxyls' measured O 1s shifts in eight crystalline hydroxides and oxyhydroxides, r²SCAN's were 14% (0.16 eV) off on average, mostly too small, which passes our bar of 25%. LAK's and HSE06's were 12% off. In amorphous InGaZnO₄, ZnGa₂O₄ and ZnAl₂O₄, seven separations of O 1s from a metal's line, less the same in that metal's own oxide, were 92% (0.23 eV) off in r²SCAN, which misses that bar, though the sources themselves scatter by 0.1 to 0.3 eV. The shifts of metal–metal bonds in GaSe and InSe had the right sign and were 33% too small, but are too few for a test. No shift at a vacancy or a hydride was checked.", "series": "XPS shifts: split H₂ molecules in amorphous In–Ga–Zn oxide (In:Ga:Zn = 1:1:2)", "cell": {"name": "cell 2, site 116", "atoms_with_no_defect": "In18 Ga18 Zn36 O90", "side_Å": 12.79, "film's_density_g/cm³": 5.67}, "charge": "0", "hydrogen_is": "one H on metal and a hydroxyl", "atoms_within_4_Å_of_the_defect_or_described_below,_by_their_numbers_in_this_cell,_xyz_in_Å": "H 162: 0.00 0.00 0.00; H 163: -1.29 -0.11 0.93; O 108: -2.01 -0.46 1.50; Zn 55: -0.15 -1.51 -0.55; Zn 54: -2.54 1.01 2.72; O 140: -0.64 1.71 2.45; In 7: -0.72 -2.06 2.55; In 1: -3.62 -0.79 -0.06; O 138: -2.67 1.65 -0.49; O 102: -2.09 -1.16 -1.49; In 11: -1.22 2.70 0.65; O 135: -0.71 -2.92 0.67; O 116: 0.67 2.80 -0.14; O 127: 1.14 -1.84 -1.94; Zn 43: 0.97 2.07 -1.82; O 118: 0.96 -0.85 2.70; Zn 58: -2.02 0.86 -2.07; O 77: -0.33 1.00 -2.91; Ga 18: 1.04 0.95 2.85; Ga 23: 0.89 -0.43 -3.07; O 72: -2.57 -2.03 3.55; O 113: -3.17 2.70 1.90; O 89: 2.34 0.70 -2.58; O 120: 2.47 1.63 1.98; O 142: -3.82 -2.68 0.81; O 99: -4.86 0.50 1.03", "atoms": [{"line": "O 1s of atom 108", "is": "a hydroxyl's O", "neighbours_(and_how_many_O_each_metal_has)": "Zn at 1.98 Å (4 O), In at 2.27 Å (5 O), In at 2.31 Å (5 O); H at 0.988 Å", "from_the_defect_Å": 0.99, "in_the_perfect_film": "Zn at 1.92 Å (4 O), In at 2.12 Å (5 O), In at 2.12 Å (6 O)", "moved_from_there_Å": 0.13, "initial-state_shift_in_r²SCAN_eV": 0.56, "of_which_the_change_from_the_perfect_film_eV": 1.42, "shift_with_the_hole_eV": {"r²SCAN": 1.0, "LAK": 1.1, "HSE06": 0.98}}, {"line": "Zn 2p of atom 55", "is": "the nearest metal to an H on metal", "neighbours": "O at 1.93, 1.94 and 2.18 Å; H at 1.61 Å; nearest metal Ga at 2.93 Å", "from_the_defect_Å": 1.61, "in_the_perfect_film": "O at 1.85, 1.86 and 1.99 Å; nearest metal Ga at 2.98 Å", "moved_from_there_Å": 0.61, "initial-state_shift_in_r²SCAN_eV": 0.06, "of_which_the_change_from_the_perfect_film_eV": -0.65, "shift_with_the_hole_eV": {"r²SCAN": -0.19, "LAK": -0.22, "HSE06": -0.22}}], "other_atoms_within_4_Å": {"columns": "the atom (and its neighbours), its distance from the defect in Å, its initial-state shift in r²SCAN, and the change in that from the perfect film, in eV", "rows": ["Zn 54 (4 O) 2.45 -0.01 0.24", "O 140 (InGaZn2) 2.45 -0.05 0.21", "In 7 (5 O) 2.60 0.12 0.37", "In 1 (5 O, was 6 O) 2.62 0.10 0.28", "O 138 (In2Zn, was In3Zn) 2.65 -0.28 -0.08", "O 102 (InGaZn2) 2.76 0.33 -0.29", "In 11 (5 O) 2.82 -0.17 0.05", "O 135 (InGaZn) 2.88 -0.16 -0.28", "O 116 (In2Zn) 2.88 -0.50 -0.10", "O 127 (GaZn2) 2.91 -0.32 -0.50", "Zn 43 (4 O) 2.92 -0.01 -0.04", "O 118 (InGa2) 2.95 -0.28 0.14", "Zn 58 (4 O) 3.02 -0.09 -0.17", "O 77 (GaZn2, was InGaZn2) 3.10 0.07 -0.19", "Ga 18 (4 O) 3.18 -0.31 0.12", "Ga 23 (4 O) 3.22 -0.08 -0.14", "O 72 (InGa2) 3.49 0.65 0.25", "O 113 (In2Zn2) 3.52 -0.58 0.08", "O 89 (GaZn3) 3.55 0.42 -0.03", "O 120 (InGaZn) 3.56 -0.63 0.09", "O 142 (InGaZn) 3.62 -0.01 0.15", "O 99 (In2Zn2) 3.63 -0.24 0.12"]}, "initial-state_shifts_in_r²SCAN_of_the_cell's_89_O_other_than_a_hydroxyl's": {"mean_change_from_the_perfect_film_of_the_14_within_4_Å_eV": -0.03, "greatest_eV": {"here": 1.11, "at_the_same_sites_in_the_perfect_film": 0.83}, "number_over_+0.8_eV": {"here": 3, "at_the_same_sites_in_the_perfect_film": 2}}, "mean_seconds_for_one_hole_on_16_vCPUs,_with_the_last_two_starting_from_r²SCAN's_orbitals": {"the start in PBEsol": 267, "r²SCAN": 442, "LAK": 506, "HSE06": 2541}, "run_times": ["r²SCAN ground state, with core levels and field gradients, in VASP, 2 runs (162 to 164 atoms): 608 to 890 s each on 16 vCPUs (AMD EPYC, Intel Xeon).", "single points with a core hole in r²SCAN, then LAK, then HSE06, in VASP, 2 runs (164 atoms): 3,213 to 4,302 s each on 16 vCPUs (AMD EPYC, Intel Xeon).", "LAK ground state, with core levels and field gradients, in VASP (164 atoms): 670 s on 16 vCPUs (AMD EPYC).", "HSE06 ground state, with core levels and field gradients, in VASP (164 atoms): 3,633 s on 16 vCPUs (AMD EPYC)."]}